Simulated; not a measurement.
{"formula": "Mg2SiO4", "space_group": "Fd-3m", "property": "point defect", "of": {"defect": "Mg on Si's site"}, "method": {"name": "r²SCAN supercell at one k-point, searched from several starting structures in PBEsol, corrected for its size, and set against HSE06's band edges", "program": "VASP 6.6.1, with our DFT code for the band edges and the permittivity, and pydefect 0.10.1 for the correction", "known_error": "This sort of defect wasn't checked systematically, but donors' levels deeper than 0.1 eV were 0.4 eV from measured ones on average, and anion vacancies' 0.6 eV; formation energies were 0.5 eV off for Schottky and Frenkel pairs, nearly all in halides, and a like calculation of neutral oxygen vacancies was 0.8 eV off."}, "notes": ["Each charge's spin was chosen at a k-point that splits degenerate levels, and in PBEsol unless another came close there, so a higher one may be the true one. Only the nearest neighbours are listed, so longer bonds may be left out.", "The remaining notes are on the crystal's structure and ground state.", "A real form can lie above another if it is made at high pressure or temperature. DFT can also misrank two forms, as r²SCAN puts rutile above anatase, and hcp Co above bcc.", "The gap in r²SCAN is typically 20 to 30% too narrow, by our tests."], "caution": "Some of these results are doubtful; see the notes after them.", "structure": {"origin_choice": 2, "cell": {"a": 8.061}, "sites": [["Mg", "16c", 0, 0, 0], ["Si", "8b", 0.375, 0.375, 0.375], ["O", "32e", 0.2558, 0.2558, 0.2558]], "relaxed_in": "r²SCAN", "starting_structure": "a calculated one from the Materials Project"}, "values": {"stable_charges": null, "transition_levels": null, "formation_energy_with_fermi_level_at_valence_band_top_eV": null, "formation_energy_with_fermi_level_in_mid_gap_eV": null}, "ground_state": {"method": "r²SCAN", "program": "our DFT code", "energy_above_hull_meV_per_atom": 55, "magnetic_order": "none"}, "notes_on_the_results": {"notes": ["Charges from +4 to −2 were calculated, in a supercell of 84 atoms whose images lie 9.9 Å apart. There, at one mean-value k-point, away from Γ, VASP relaxed 28 defect structures with PBEsol, and then, with r²SCAN, the best at each charge that the defect held. A relaxation stops, often at its first step in the second functional, once it is predicted to gain under 4 meV more in the first or 8 meV in the second, and that gain is counted. One that runs out of steps may have up to 50 meV left. The size correction (after Kumagai and Oba) uses a static permittivity of 7.5.", "The band edges are HSE06's, by our DFT code, 7.0 eV apart. Aligned by the mean electrostatic potential, HSE06's valence-band top lies 0.89 eV below r²SCAN's, and its conduction-band bottom 0.13 eV above r²SCAN's, whose gap is 5.95 eV with the supercell's settings. Unless it is said below, a deep level stays put while those edges move, so its depth changes by that edge's shift.", "The defect's levels aren't settled, since at a charge of +1 a run didn't finish or didn't settle.", "The study goes on without counting those runs of the defect, so none of the numbers below is settled. That leaves no calculated state at a charge of +1, though one there may be stable. It may lie far lower, so any formation energy below may be far too high, and any charge beyond those that were calculated is a guess. As the Fermi level rises through the gap, the defect's charge goes from +2 to 0, then −1, then −2. (+2/0) isn't settled: at a charge of +1, a state that holds its electron may be missing. Whatever that state's energy, the charges +2 and 0 cross 0.87 eV above the valence-band top and 6.11 eV below the conduction-band bottom. The charge of 0 may not be stable at all, since the state at a charge of +1 may lie lower. (0/−1) isn't settled: it comes out 0.92 eV above the valence-band top and 6.06 eV below the conduction-band bottom, but would move towards the trapped hole's level by as much as that one is too deep. The crossing (0/−2) doesn't depend on that, and lies 2.03 eV above the valence-band top. (−1/−2) lies 3.15 eV above the valence-band top and 3.84 eV below the conduction-band bottom: its hole traps itself on a single O (one with 4 Mg neighbours). That comes from the closed shell's own orbital, counted from the band edge, which avoids the self-interaction that spreads such a carrier. This level moves with that edge, so HSE06's shift is no part of its depth.", "At a charge of −2, it has 4 O at 1.94 Å, where Si had 4 O at 1.66 Å. At a charge of 0, with two unpaired electrons and 64% of the atoms' spin on four O, it has 4 O at 1.93 Å, where Si had 4 O at 1.66 Å. At a charge of +2, with four unpaired electrons and 63% of the atoms' spin on four O, it has 4 O at 1.92 Å, where Si had 4 O at 1.66 Å. At a charge of −1 the defect has the trapped hole. 80% of its orbital is on one O. The O's 4 bonds to Mg, of 1.90 to 1.94 Å, lengthen by between 0.10 and 0.16 Å.", "Formation energy, not settled: 1.88 eV with the Fermi level in mid-gap (3.05 eV at the valence-band top and −5.10 eV at the conduction-band bottom), under the conditions of growth that favour the defect most, with chemical potentials, counted from the elements at 0 K, of −4.80 eV for Mg and −6.89 eV for Si, in equilibrium with solid Mg₁₄Si₅O₂₄, solid MgSiO₃ from the Materials Project and solid Mg₃₂Si₁₆O₆₃(O₂). Under the conditions that favour it least, it costs 2.13 eV more. Where the energy is below zero, the defect would form until it had moved the Fermi level. These energies put the crystal 27 meV per atom above its competing phases of other formulas, which is within the functional's error, so it is taken as level with them, which narrows the chemical potentials' range or fixes them.", "At a charge of −1 the defect can capture an electron from the conduction-band bottom, which frees 3.84 eV. Its luminescence isn't settled, since its levels aren't, so these numbers are only for information. The atoms then move, by 1.6 amu^½ Å in mass-weighted distance, and give 1.36 eV to phonons, so the emission peaks at 2.47 eV. Of that relaxation, 0.45 eV is the correction for the cell's size, mostly for the ions' polarisation beyond it. The motion and its forces are only those within the cell. By the forces that set off that motion, the phonons' mean energy is 71 meV, and so the Huang–Rhys factor is 19. That makes the band 0.73 eV wide at half its height in the cold, and 0.78 eV at 300 K. The two states' parabolas cross 1.1 eV up, which is the classical barrier to capture without light. Any error in HSE06's gap passes into these energies.", "The remaining notes are on the crystal's structure and ground state.", "The crystal lies 55 meV per atom above another structure of this formula, a measured one (COD 9014297) in space group Pnma."]}, "run_times": {"this_property": ["Our DFT code, r²SCAN single point (14 atoms, 4×4×4 k-mesh): 2 s on 4 vCPUs (AMD EPYC 9R45).", "Our DFT code, HSE06 single point with band energies (14 atoms, 4×4×4 k-mesh, bands at 1 k-point): 18 s on 16 vCPUs (AMD EPYC).", "Our DFT code, r²SCAN single point with band energies (14 atoms, 5×5×5 k-mesh, bands at 4 k-points): 6 s on 4 vCPUs (AMD EPYC).", "Our DFT code, r²SCAN DFPT Γ-point phonons, permittivity and Born charges with their ground state (14 atoms, 4×4×4 k-mesh, further k-points of its own for the field's response): 22 s on 4 vCPUs (AMD EPYC 9R45).", "pydefect, finite-size charge corrections, 33 runs: 2 to 3 s each on 4 vCPUs, summing to 83 s.", "Its runs, timed or not, include those on the perfect crystal, and any on an element, but not those behind its hull of competing phases."]}}